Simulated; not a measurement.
{"material": "amorphous SiO₂/largely crystalline HfO₂ with an oxide layer of 50% Be and 50% Nb", "family": "dipole layers between amorphous silica and largely crystalline hafnia", "design": {"dopant": "Nb", "codopant": "Be", "share": 50}, "added_cations_1e14_per_cm2": {"Be": 3.63, "Nb": 3.63}, "method": "Learned potentials made this structure. NEP89 quenched the two films, and PET-MAD relaxed them, and then, with every mass set to 25 u, melted the middle of the stack at 5000 K, held it at 3200 K for 4.5 ps, cooled it to 1400 K in 9 ps and then to 100 K, and relaxed it. r²SCAN at 500 eV (PAW, Γ point, dipole correction) then relaxed it for up to 12 steps, towards 0.12 eV/Å. Atoms tagged 0 stayed where the potentials put them, and those tagged 2 moved as one body. The undoped stacks' and crystalline oxides' values were calculated beforehand in the DFT code, with the same PAW files. A threshold shift is the vacuum step of a blank, which is the same stack with a layer of HfO₂, less this stack's.", "check_against_measurements": "This method missed its check: for six elements, differences between mean shifts were 0.32 V off, where 0.25 was allowed and predicting no change gives 0.44. That supports a large change's direction, and not its size. The other quantities are unchecked. No measured shift was compared for Be. No measured shift was compared for Nb.", "limits": "There is no silicon channel, gate metal or fixed charge, and the layer was put at the interface by hand. The potentials have no explicit long-range electrostatics. PET-MAD's energies favour large dipoles more than r²SCAN's do, so it probably exaggerates differences between layers. The slab's free faces can set its gap. The melt's height is fixed by an assumed volume for each oxide, which the added thickness mostly repeats.", "note": "This is one small glass. Its step scatters from glass to glass by 0.6 to 1.2 V, depending on the layer, so only the mean of many is a prediction. A state's shares are as the DFT code divides it among the atoms, and another division would give other shares.", "zero_of_the_shifts": "The blank only adds HfO₂ to HfO₂, which should shift nothing, yet its vacuum step lies 0.26 ± 0.05 V from that of the stack with no layer, for an unknown cause. So the zero of these shifts is unsure by about that much, and those from the blank were mostly more negative than the measured ones. This layer's mean shift is negative from the blank and positive from the stack with no layer, so the calculation doesn't show which way it moves a threshold.", "threshold_shift_of_all_cells_V": {"mean": -0.103, "standard_error": 0.074, "cells": 126, "mean_from_the_stack_with_no_layer": 0.166}, "r2SCAN": {"vacuum_step_hafnia_less_silica_eV": -0.979, "slab_gap_eV": 3.079, "highest_filled_state_shares": {"O": 0.94, "Si": 0.0, "Hf": 0.05, "Nb": 0.0, "Be": 0.0}, "lowest_empty_state_shares": {"O": 0.32, "Si": 0.0, "Hf": 0.04, "Nb": 0.64, "Be": 0.0}, "threshold_shift_V": -0.166, "largest_force_left_eV_per_angstrom": 0.101, "dopants": {"Be": {"effective_coordination_number": 3.27, "oxygen_bond_angstrom": 1.577, "share_of_its_oxygens_on_Si": 0.42, "share_of_its_oxygens_on_Hf": 0.5}, "Nb": {"effective_coordination_number": 4.59, "oxygen_bond_angstrom": 1.92, "share_of_its_oxygens_on_Si": 0.12, "share_of_its_oxygens_on_Hf": 0.76}}, "Si_O_Si_bridges": 43, "oxygens_on_one_Si": 10, "O_O_bonds": 0}, "structure_from_the_learned_potentials": {"cell_angstrom": [10.5, 10.5, 28.0], "elements": "O O O O O O O O O Si O O Si Si O Si Si Si O O O O O O O Si O O O O O Si O O O O O O O O O O Si Si Si O Si O O O Si O O O Si Si O O Si Si Si O Si O Si Si O O Si O Si Si O Hf O O Hf Hf Hf O O Hf Hf O O O O Hf O O O O Hf Hf Hf Hf Hf O O O O Hf Hf O O O Hf O Hf O O O Hf Hf O O Hf O O Hf O Hf O O O Hf Hf O O O O O O Hf O O O O O O O O O O Nb O Nb Be Nb Nb Be O O O O Be O Be O O O O O O O O", "tags": "0110111011010100010100100010011100100001110011011111110100010000010011112111221212211112112211111122211222221222112122222212122111112212221211111111111111111111111111", "positions_angstrom": [[2.528, 2.356, 7.548], [2.7, 8.102, 10.505], [8.181, 10.436, 10.296], [9.384, 2.866, 5.275], [2.636, 0.279, 11.062], [0.976, 1.693, 12.434], [5.646, 3.21, 12.384], [5.701, 1.542, 7.933], [4.659, 1.85, 10.349], [2.161, 6.879, 9.681], [9.777, 0.232, 5.545], [0.737, 6.392, 10.526], [1.121, 2.605, 8.322], [7.797, 1.28, 11.138], [4.651, 5.591, 5.005], [5.046, 5.304, 8.16], [5.757, 1.38, 6.32], [9.539, 9.916, 9.587], [10.267, 6.33, 7.361], [7.142, 5.085, 11.372], [6.161, 8.542, 7.663], [0.676, 4.146, 8.165], [2.965, 5.486, 10.062], [8.3, 8.687, 5.993], [2.06, 7.514, 8.146], [2.782, 2.344, 5.929], [4.093, 1.245, 12.98], [6.246, 7.569, 5.22], [6.214, 5.723, 7.128], [9.963, 8.488, 10.153], [0.19, 0.371, 10.117], [10.15, 2.648, 12.818], [2.756, 3.814, 5.242], [6.211, 10.37, 5.846], [7.167, 2.276, 10.027], [10.495, 1.789, 7.481], [9.468, 9.701, 7.999], [2.093, 6.323, 5.836], [4.251, 1.66, 5.707], [5.311, 8.993, 10.168], [1.442, 2.428, 9.888], [7.289, 7.238, 9.741], [6.706, 8.83, 6.166], [8.045, 3.649, 5.862], [3.293, 5.129, 11.625], [3.209, 3.524, 11.793], [3.29, 5.213, 5.824], [3.909, 5.637, 14.972], [6.797, 0.877, 12.37], [4.88, 6.672, 9.014], [4.355, 2.386, 11.841], [5.487, 4.012, 9.033], [8.978, 6.758, 11.741], [10.436, 4.136, 12.301], [1.117, 7.121, 6.875], [6.078, 4.757, 12.503], [1.428, 1.684, 5.281], [7.371, 4.934, 5.033], [9.78, 4.975, 8.127], [1.324, 1.169, 10.919], [6.162, 5.963, 5.522], [6.855, 2.518, 5.885], [9.676, 9.382, 6.429], [8.59, 4.231, 7.302], [10.389, 1.69, 5.849], [5.93, 7.921, 9.145], [3.717, 4.89, 7.354], [0.492, 8.458, 6.183], [8.092, 6.092, 10.55], [9.049, 5.271, 9.539], [5.751, 2.426, 9.276], [10.332, 7.556, 11.377], [3.629, 9.178, 22.995], [1.991, 1.352, 18.818], [6.271, 2.258, 18.17], [4.735, 5.708, 12.169], [1.88, 2.777, 22.564], [1.88, 8.026, 22.562], [2.678, 1.145, 14.886], [7.132, 6.737, 22.931], [4.022, 7.924, 15.957], [3.629, 5.362, 21.464], [5.38, 8.025, 22.563], [6.653, 5.198, 19.319], [6.706, 7.561, 14.618], [7.289, 7.412, 17.388], [3.426, 0.07, 19.231], [0.134, 0.112, 21.464], [8.415, 9.809, 17.106], [3.088, 3.037, 18.504], [0.128, 3.928, 22.988], [5.379, 9.492, 21.175], [1.657, 7.235, 18.859], [3.763, 9.569, 17.324], [5.63, 6.938, 18.918], [4.766, 7.308, 14.231], [5.113, 3.819, 18.926], [6.912, 8.193, 19.696], [0.131, 6.738, 22.931], [3.631, 1.488, 22.937], [1.881, 4.241, 21.173], [3.862, 9.298, 11.488], [5.046, 3.947, 15.358], [8.882, 9.496, 21.171], [1.882, 1.515, 20.983], [8.883, 6.767, 20.976], [8.88, 2.775, 22.557], [0.131, 9.18, 22.988], [9.261, 1.732, 18.932], [7.127, 3.926, 22.984], [5.377, 1.513, 20.977], [7.131, 1.486, 22.928], [8.564, 8.88, 18.956], [1.475, 4.272, 17.899], [5.38, 6.764, 20.979], [9.543, 7.933, 15.42], [5.378, 2.776, 22.558], [8.879, 4.245, 21.169], [8.886, 1.516, 20.975], [0.13, 5.361, 21.462], [1.883, 6.763, 20.979], [7.13, 0.11, 21.462], [0.097, 0.299, 19.24], [3.63, 3.929, 22.99], [9.795, 2.441, 14.353], [7.129, 5.362, 21.462], [3.63, 0.111, 21.468], [0.422, 2.813, 19.0], [1.195, 10.171, 14.644], [2.088, 5.724, 12.523], [0.609, 5.506, 19.219], [3.815, 7.982, 18.625], [1.883, 9.49, 21.171], [8.881, 8.028, 22.559], [2.423, 0.767, 16.886], [3.63, 6.736, 22.934], [0.13, 1.487, 22.934], [5.378, 4.243, 21.168], [5.684, 10.118, 17.364], [7.131, 9.178, 22.988], [3.909, 5.429, 19.393], [9.019, 2.03, 11.82], [5.4, 9.235, 13.077], [7.132, 10.139, 15.063], [7.779, 8.361, 15.89], [0.458, 3.547, 16.452], [5.828, 0.322, 13.91], [9.828, 2.714, 15.849], [6.913, 0.992, 16.995], [0.833, 8.577, 15.457], [2.936, 6.534, 15.911], [8.777, 1.981, 16.97], [5.256, 4.63, 17.142], [6.322, 4.957, 14.067], [3.31, 8.029, 13.013], [1.937, 7.239, 13.17], [4.212, 10.488, 15.17], [0.774, 5.214, 11.816], [6.12, 1.975, 15.457], [7.728, 0.311, 19.209], [10.388, 8.078, 18.93], [1.772, 7.128, 14.812], [2.163, 6.074, 17.204], [1.654, 8.733, 17.107], [3.37, 2.94, 15.147], [0.626, 7.989, 12.669]]}, "structure_after_r2SCAN": {"cell_angstrom": [10.5, 10.5, 28.0], "elements": "O O O O O O O O O Si O O Si Si O Si Si Si O O O O O O O Si O O O O O Si O O O O O O O O O O Si Si Si O Si O O O Si O O O Si Si O O Si Si Si O Si O Si Si O O Si O Si Si O Hf O O Hf Hf Hf O O Hf Hf O O O O Hf O O O O Hf Hf Hf Hf Hf O O O O Hf Hf O O O Hf O Hf O O O Hf Hf O O Hf O O Hf O Hf O O O Hf Hf O O O O O O Hf O O O O O O O O O O Nb O Nb Be Nb Nb Be O O O O Be O Be O O O O O O O O", "tags": "0110111011010100010100100010011100100001110011011111110100010000010011112111221212211112112211111122211222221222112122222212122111112212221211111111111111111111111111", "positions_angstrom": [[2.528, 2.356, 7.548], [2.757, 8.162, 10.457], [8.237, 10.497, 10.265], [9.384, 2.866, 5.275], [2.745, 0.316, 11.015], [1.088, 1.73, 12.391], [5.65, 3.326, 12.56], [5.701, 1.542, 7.933], [4.827, 1.878, 10.403], [2.184, 6.933, 9.675], [9.777, 0.232, 5.545], [0.774, 6.45, 10.517], [1.121, 2.605, 8.322], [7.879, 1.354, 11.085], [4.651, 5.591, 5.005], [5.046, 5.304, 8.16], [5.757, 1.38, 6.32], [9.584, 9.93, 9.584], [10.267, 6.33, 7.361], [7.238, 5.016, 11.275], [6.161, 8.542, 7.663], [0.676, 4.146, 8.165], [2.952, 5.509, 9.972], [8.3, 8.687, 5.993], [2.06, 7.514, 8.146], [2.782, 2.344, 5.929], [4.129, 1.338, 12.968], [6.246, 7.569, 5.22], [6.214, 5.723, 7.128], [9.94, 8.502, 10.186], [0.291, 0.324, 10.102], [10.266, 2.704, 12.724], [2.756, 3.814, 5.242], [6.211, 10.37, 5.846], [7.284, 2.347, 9.944], [10.495, 1.789, 7.481], [9.468, 9.701, 7.999], [2.093, 6.323, 5.836], [4.251, 1.66, 5.707], [5.413, 8.983, 10.175], [1.46, 2.43, 9.873], [7.352, 7.226, 9.717], [6.706, 8.83, 6.166], [8.045, 3.649, 5.862], [3.361, 5.16, 11.51], [3.288, 3.56, 11.67], [3.29, 5.213, 5.824], [4.097, 5.771, 14.8], [6.854, 1.022, 12.306], [4.918, 6.669, 9.022], [4.441, 2.46, 11.852], [5.5, 4.015, 9.02], [9.03, 6.757, 11.752], [10.52, 4.172, 12.156], [1.117, 7.121, 6.875], [6.143, 4.866, 12.401], [1.428, 1.684, 5.281], [7.371, 4.934, 5.033], [9.78, 4.975, 8.127], [1.411, 1.163, 10.888], [6.162, 5.963, 5.522], [6.855, 2.518, 5.885], [9.676, 9.382, 6.429], [8.59, 4.231, 7.302], [10.389, 1.69, 5.849], [5.984, 7.902, 9.142], [3.717, 4.89, 7.354], [0.492, 8.458, 6.183], [8.168, 6.102, 10.539], [9.119, 5.276, 9.546], [5.832, 2.448, 9.257], [10.372, 7.585, 11.398], [3.993, 9.471, 22.802], [2.283, 1.594, 18.642], [6.658, 2.499, 18.026], [4.831, 5.737, 11.912], [2.244, 3.07, 22.372], [2.245, 8.319, 22.37], [2.765, 1.307, 14.751], [7.496, 7.03, 22.738], [4.309, 8.091, 15.745], [3.993, 5.655, 21.272], [5.744, 8.318, 22.37], [6.964, 5.425, 19.083], [7.095, 7.827, 14.126], [6.944, 7.42, 16.812], [3.728, 0.326, 19.037], [0.498, 0.405, 21.271], [8.584, 9.822, 16.97], [3.377, 3.262, 18.295], [0.492, 4.221, 22.796], [5.743, 9.785, 20.982], [2.052, 7.427, 18.669], [3.959, 9.782, 17.13], [5.924, 7.151, 18.663], [5.098, 7.406, 14.085], [5.438, 4.024, 18.74], [7.4, 8.332, 19.22], [0.495, 7.031, 22.738], [3.996, 1.781, 22.744], [2.245, 4.534, 20.98], [3.964, 9.326, 11.462], [5.185, 4.067, 15.163], [9.247, 9.789, 20.978], [2.246, 1.808, 20.79], [9.248, 7.06, 20.784], [9.244, 3.068, 22.365], [0.495, 9.472, 22.796], [9.547, 2.085, 18.758], [7.492, 4.219, 22.791], [5.741, 1.806, 20.784], [7.496, 1.779, 22.735], [9.07, 9.225, 18.861], [1.748, 4.484, 17.686], [5.744, 7.057, 20.787], [9.745, 7.944, 15.448], [5.743, 3.069, 22.365], [9.244, 4.538, 20.977], [9.25, 1.809, 20.782], [0.494, 5.654, 21.27], [2.247, 7.056, 20.787], [7.495, 0.403, 21.269], [0.334, 0.567, 19.06], [3.994, 4.222, 22.798], [9.941, 2.542, 14.264], [7.493, 5.654, 21.27], [3.994, 0.404, 21.276], [0.74, 3.068, 18.859], [1.368, 10.253, 14.472], [2.186, 5.734, 12.455], [0.954, 5.732, 19.044], [4.09, 8.218, 18.448], [2.247, 9.783, 20.978], [9.246, 8.321, 22.366], [2.525, 0.934, 16.742], [3.994, 7.03, 22.742], [0.495, 1.78, 22.742], [5.742, 4.536, 20.976], [5.878, 10.363, 17.293], [7.495, 9.47, 22.795], [4.251, 5.675, 19.201], [9.137, 2.049, 11.753], [5.432, 9.418, 13.071], [7.27, 10.271, 14.989], [7.916, 8.425, 15.658], [0.634, 3.77, 16.297], [5.942, 0.504, 13.911], [10.037, 2.878, 15.733], [7.191, 1.098, 16.925], [1.004, 8.661, 15.3], [3.206, 6.717, 15.72], [9.077, 2.076, 16.794], [5.494, 4.709, 16.923], [6.416, 5.296, 13.911], [3.523, 7.951, 12.885], [2.113, 7.243, 13.099], [4.333, 10.685, 15.146], [0.865, 5.267, 11.75], [6.28, 2.095, 15.337], [8.054, 0.602, 19.017], [10.827, 8.346, 18.808], [1.976, 7.216, 14.71], [2.515, 6.241, 17.037], [1.932, 8.865, 16.889], [3.48, 3.092, 15.05], [0.737, 8.004, 12.654]]}, "run_times": ["melt and quench of 2 cells with the learned potential PET-MAD, 64 runs (166 atoms): 3,505 to 8,430 s each on 4 vCPUs (AMD EPYC).", "r²SCAN relaxation, 128 runs (166 atoms): 115 to 928 s each on 16 vCPUs (AMD EPYC, Intel Xeon).", "HSE06 single point, 4 runs (166 atoms): 408 to 660 s each on 16 vCPUs (AMD EPYC, Intel Xeon)."]}